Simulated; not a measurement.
{"material": "As in Cu", "family": "solutes and stacking faults in copper", "design": {"metal": "Cu", "solute": "As"}, "subject": "A solute's effect on the intrinsic stacking fault of an fcc metal", "method": "The DFT code: r²SCAN with PAW at 420 eV and Gaussian smearing of 0.2 eV, extrapolated to none. Periodic stacks of six close-packed layers of four atoms, with and without an intrinsic fault, have their atoms relaxed in a fixed cell, on a mesh of 15×15×5 k-points, or 17×17×6 in Cu. A solute's volume comes from the stress in a cube of 108 atoms, which the learned potential PET-OMat relaxes first. It has 6×6×6 k-points, or 3×3×3 where a solute off centre leaves too little symmetry, which moved three solutes' volumes by 0.3 to 0.8 Å³. Solutes from Ti to Co, Nb to Ru and Ta to Os are given a starting spin. If PET-OMat finds that a rattle lowers any stack with the solute, all four start from its rattled minima. Those stacks, and the ones with spin in Ag or Au, have 11×11×4 k-points, or 13×13×5 in Cu. Those with Fe or Co have 9×9×3, which moved their unrelaxed slopes by under 0.2 mJ/m². They are also relaxed from four random fillings of that atom's d shell, and the lowest state counts.", "check_against_measurements": {"summary": "Six pure metals' faults were compared with the medians of electron microscopy's values (among them Cockayne 1971, Stobbs 1971, Jenkins 1972, Carter 1977, Mills 1989 and Balk 2001), and the ratio between two of them was about 30% off. Five solutes' slopes were 1.6 mJ/m² off for each at.%, against 2.7 for predicting no change: Sn in Ag (Ruff 1967), and in Cu, where ours were all steeper, Al (Carter 1977 and others), Mn (Phil. Mag. A 56, 161, 1987), Zn (Howie 1961) and Ge (J. Phys. Soc. Japan 18 Suppl. II, 118, 1963), the last two being single alloys of 8 to 10 at.% that we set against other studies' pure Cu. A sixth, Mg in Al (Kritzinger 1967), whose measured change is within its own error, was missed by 36. Those slopes took the pure metal as the zero. After tests in thicker stacks the third layer replaced it, and the same five are then 0.95 mJ/m² off, which is no fresh test. Differences between solutes were tested only within Cu, while nothing checks a solute in Au or the added volume.", "properties": {"slope of the stacking-fault energy": {"bar": "missed, with an error of 1.6 mJ/m² on five solutes in Cu and Ag, which is just at the bar and beats the 2.7 of predicting no change, though counting an imprecise measurement in Al would make both about 15, and the slope's zero has since been changed", "least_change_taken_as_resolved": "2.4 mJ/m² per at.%"}}}, "limits": "All is at 0 K. The solute takes the place of a metal atom and lies at random, so it doesn't gather at the fault, and whether it would dissolve or precipitate isn't tested. Each solute has six images of itself two bond lengths away in its layer, with their spins parallel. The third layer is the slope's zero, which leaves out whatever the solute does from afar, as by swelling the lattice. For six solutes in Cu, five of them picked since their third layer lay far from the pure metal's value, stacks of twelve layers gave slopes within 1.0 mJ/m² of these with their own farthest layer as the zero, and within 2.6 with the pure metal as the zero. All four slopes that were checked in Cu were 0.4 to 1.2 mJ/m² too negative, so the sign of a slope smaller than that is unsure. Lower states are sought only in the stacks with Fe or Co, from four other starts, which may miss one. Any other cell with spin starts from one state.", "values": [{"property": "volume that one dissolved atom adds", "value": 5.12, "unit": "Å³"}, {"property": "stacking-fault energy of the pure metal", "value": 51.074, "unit": "mJ/m²"}, {"property": "slope of the stacking-fault energy", "value": -7.834, "unit": "mJ/m² per at.%"}], "report": "Cu is fcc here, with a = 3.577 Å and a bulk modulus of 163 GPa.\nIn the grain, As (in place of one Cu, 12 neighbours at 2.57 Å and the next at 3.60) changes the volume by +5.12 Å³, or +45% of one Cu atom's. The learned potential PET-OMat relaxed that cell, and r²SCAN's forces on it were too small to ask for a further step.\nAt 0 K, the intrinsic stacking fault of pure Cu costs 51.1 mJ/m². With As as a quarter of the first, second or third layer from the fault, it costs -11.7, 21.8 or 54.0. In so thin a stack the solute's images can shift all three alike, so the third is taken as the zero. A random solution has the first two's differences from it on both sides of the fault, so each at.% changes the fault's energy by -7.83 mJ/m².", "cells": [{"cell": "clean grain", "dft_version": "0.2.0", "k_mesh": [6, 6, 6], "energy_eV": -716173.368090774, "stress_GPa": [[-0.0239, 0.0, -0.0], [0.0, -0.0239, -0.0], [-0.0, -0.0, -0.0239]], "total_site_moment_bohr_magnetons": 0.0, "start_made_by": "the ideal lattice", "start_angstrom": {"symbols": ["Cu", "Cu", "Cu", "Cu", "Cu", "Cu", "Cu", "Cu", "Cu", "Cu", "Cu", "Cu", "Cu", "Cu", "Cu", "Cu", "Cu", "Cu", "Cu", "Cu", "Cu", "Cu", "Cu", "Cu", "Cu", "Cu", "Cu", "Cu", "Cu", "Cu", "Cu", "Cu", "Cu", "Cu", "Cu", "Cu", "Cu", "Cu", "Cu", "Cu", "Cu", "Cu", "Cu", "Cu", "Cu", "Cu", "Cu", "Cu", "Cu", "Cu", "Cu", "Cu", "Cu", "Cu", "Cu", "Cu", "Cu", "Cu", "Cu", "Cu", "Cu", "Cu", "Cu", "Cu", "Cu", "Cu", "Cu", "Cu", "Cu", "Cu", "Cu", "Cu", "Cu", "Cu", "Cu", "Cu", "Cu", "Cu", "Cu", "Cu", "Cu", "Cu", "Cu", "Cu", "Cu", "Cu", "Cu", "Cu", "Cu", "Cu", "Cu", "Cu", "Cu", "Cu", "Cu", "Cu", "Cu", "Cu", "Cu", "Cu", "Cu", "Cu", "Cu", "Cu", "Cu", "Cu", "Cu", "Cu"], "cell": [[10.7304, 0.0, 0.0], [0.0, 10.7304, 0.0], [0.0, 0.0, 10.7304]], "positions": [[0.0, 0.0, 0.0], [0.0, 1.7884, 1.7884], [1.7884, 0.0, 1.7884], [1.7884, 1.7884, 0.0], [0.0, 0.0, 3.5768], [0.0, 1.7884, 5.3652], [1.7884, 0.0, 5.3652], [1.7884, 1.7884, 3.5768], [0.0, 0.0, 7.1536], [0.0, 1.7884, 8.942], [1.7884, 0.0, 8.942], [1.7884, 1.7884, 7.1536], [0.0, 3.5768, 0.0], [0.0, 5.3652, 1.7884], [1.7884, 3.5768, 1.7884], [1.7884, 5.3652, 0.0], [0.0, 3.5768, 3.5768], [0.0, 5.3652, 5.3652], [1.7884, 3.5768, 5.3652], [1.7884, 5.3652, 3.5768], [0.0, 3.5768, 7.1536], [0.0, 5.3652, 8.942], [1.7884, 3.5768, 8.942], [1.7884, 5.3652, 7.1536], [0.0, 7.1536, 0.0], [0.0, 8.942, 1.7884], [1.7884, 7.1536, 1.7884], [1.7884, 8.942, 0.0], [0.0, 7.1536, 3.5768], [0.0, 8.942, 5.3652], [1.7884, 7.1536, 5.3652], [1.7884, 8.942, 3.5768], [0.0, 7.1536, 7.1536], [0.0, 8.942, 8.942], [1.7884, 7.1536, 8.942], [1.7884, 8.942, 7.1536], [3.5768, 0.0, 0.0], [3.5768, 1.7884, 1.7884], [5.3652, 0.0, 1.7884], [5.3652, 1.7884, 0.0], [3.5768, 0.0, 3.5768], [3.5768, 1.7884, 5.3652], [5.3652, 0.0, 5.3652], [5.3652, 1.7884, 3.5768], [3.5768, 0.0, 7.1536], [3.5768, 1.7884, 8.942], [5.3652, 0.0, 8.942], [5.3652, 1.7884, 7.1536], [3.5768, 3.5768, 0.0], [3.5768, 5.3652, 1.7884], [5.3652, 3.5768, 1.7884], [5.3652, 5.3652, 0.0], [3.5768, 3.5768, 3.5768], [3.5768, 5.3652, 5.3652], [5.3652, 3.5768, 5.3652], [5.3652, 5.3652, 3.5768], [3.5768, 3.5768, 7.1536], [3.5768, 5.3652, 8.942], [5.3652, 3.5768, 8.942], [5.3652, 5.3652, 7.1536], [3.5768, 7.1536, 0.0], [3.5768, 8.942, 1.7884], [5.3652, 7.1536, 1.7884], [5.3652, 8.942, 0.0], [3.5768, 7.1536, 3.5768], [3.5768, 8.942, 5.3652], [5.3652, 7.1536, 5.3652], [5.3652, 8.942, 3.5768], [3.5768, 7.1536, 7.1536], [3.5768, 8.942, 8.942], [5.3652, 7.1536, 8.942], [5.3652, 8.942, 7.1536], [7.1536, 0.0, 0.0], [7.1536, 1.7884, 1.7884], [8.942, 0.0, 1.7884], [8.942, 1.7884, 0.0], [7.1536, 0.0, 3.5768], [7.1536, 1.7884, 5.3652], [8.942, 0.0, 5.3652], [8.942, 1.7884, 3.5768], [7.1536, 0.0, 7.1536], [7.1536, 1.7884, 8.942], [8.942, 0.0, 8.942], [8.942, 1.7884, 7.1536], [7.1536, 3.5768, 0.0], [7.1536, 5.3652, 1.7884], [8.942, 3.5768, 1.7884], [8.942, 5.3652, 0.0], [7.1536, 3.5768, 3.5768], [7.1536, 5.3652, 5.3652], [8.942, 3.5768, 5.3652], [8.942, 5.3652, 3.5768], [7.1536, 3.5768, 7.1536], [7.1536, 5.3652, 8.942], [8.942, 3.5768, 8.942], [8.942, 5.3652, 7.1536], [7.1536, 7.1536, 0.0], [7.1536, 8.942, 1.7884], [8.942, 7.1536, 1.7884], [8.942, 8.942, 0.0], [7.1536, 7.1536, 3.5768], [7.1536, 8.942, 5.3652], [8.942, 7.1536, 5.3652], [8.942, 8.942, 3.5768], [7.1536, 7.1536, 7.1536], [7.1536, 8.942, 8.942], [8.942, 7.1536, 8.942], [8.942, 8.942, 7.1536]]}, "relaxed_by_dft_angstrom": {"symbols": ["Cu", "Cu", "Cu", "Cu", "Cu", "Cu", "Cu", "Cu", "Cu", "Cu", "Cu", "Cu", "Cu", "Cu", "Cu", "Cu", "Cu", "Cu", "Cu", "Cu", "Cu", "Cu", "Cu", "Cu", "Cu", "Cu", "Cu", "Cu", "Cu", "Cu", "Cu", "Cu", "Cu", "Cu", "Cu", "Cu", "Cu", "Cu", "Cu", "Cu", "Cu", "Cu", "Cu", "Cu", "Cu", "Cu", "Cu", "Cu", "Cu", "Cu", "Cu", "Cu", "Cu", "Cu", "Cu", "Cu", "Cu", "Cu", "Cu", "Cu", "Cu", "Cu", "Cu", "Cu", "Cu", "Cu", "Cu", "Cu", "Cu", "Cu", "Cu", "Cu", "Cu", "Cu", "Cu", "Cu", "Cu", "Cu", "Cu", "Cu", "Cu", "Cu", "Cu", "Cu", "Cu", "Cu", "Cu", "Cu", "Cu", "Cu", "Cu", "Cu", "Cu", "Cu", "Cu", "Cu", "Cu", "Cu", "Cu", "Cu", "Cu", "Cu", "Cu", "Cu", "Cu", "Cu", "Cu", "Cu"], "cell": [[10.7304, 0.0, 0.0], [0.0, 10.7304, 0.0], [0.0, 0.0, 10.7304]], "positions": [[-0.0, -0.0, -0.0], [-0.0, 1.7884, 1.7884], [1.7884, -0.0, 1.7884], [1.7884, 1.7884, -0.0], [-0.0, -0.0, 3.5768], [-0.0, 1.7884, 5.3652], [1.7884, -0.0, 5.3652], [1.7884, 1.7884, 3.5768], [-0.0, -0.0, 7.1536], [-0.0, 1.7884, 8.942], [1.7884, -0.0, 8.942], [1.7884, 1.7884, 7.1536], [-0.0, 3.5768, -0.0], [-0.0, 5.3652, 1.7884], [1.7884, 3.5768, 1.7884], [1.7884, 5.3652, -0.0], [-0.0, 3.5768, 3.5768], [-0.0, 5.3652, 5.3652], [1.7884, 3.5768, 5.3652], [1.7884, 5.3652, 3.5768], [-0.0, 3.5768, 7.1536], [-0.0, 5.3652, 8.942], [1.7884, 3.5768, 8.942], [1.7884, 5.3652, 7.1536], [-0.0, 7.1536, -0.0], [-0.0, 8.942, 1.7884], [1.7884, 7.1536, 1.7884], [1.7884, 8.942, -0.0], [-0.0, 7.1536, 3.5768], [-0.0, 8.942, 5.3652], [1.7884, 7.1536, 5.3652], [1.7884, 8.942, 3.5768], [-0.0, 7.1536, 7.1536], [-0.0, 8.942, 8.942], [1.7884, 7.1536, 8.942], [1.7884, 8.942, 7.1536], [3.5768, -0.0, -0.0], [3.5768, 1.7884, 1.7884], [5.3652, -0.0, 1.7884], [5.3652, 1.7884, -0.0], [3.5768, -0.0, 3.5768], [3.5768, 1.7884, 5.3652], [5.3652, -0.0, 5.3652], [5.3652, 1.7884, 3.5768], [3.5768, -0.0, 7.1536], [3.5768, 1.7884, 8.942], [5.3652, -0.0, 8.942], [5.3652, 1.7884, 7.1536], [3.5768, 3.5768, -0.0], [3.5768, 5.3652, 1.7884], [5.3652, 3.5768, 1.7884], [5.3652, 5.3652, -0.0], [3.5768, 3.5768, 3.5768], [3.5768, 5.3652, 5.3652], [5.3652, 3.5768, 5.3652], [5.3652, 5.3652, 3.5768], [3.5768, 3.5768, 7.1536], [3.5768, 5.3652, 8.942], [5.3652, 3.5768, 8.942], [5.3652, 5.3652, 7.1536], [3.5768, 7.1536, -0.0], [3.5768, 8.942, 1.7884], [5.3652, 7.1536, 1.7884], [5.3652, 8.942, -0.0], [3.5768, 7.1536, 3.5768], [3.5768, 8.942, 5.3652], [5.3652, 7.1536, 5.3652], [5.3652, 8.942, 3.5768], [3.5768, 7.1536, 7.1536], [3.5768, 8.942, 8.942], [5.3652, 7.1536, 8.942], [5.3652, 8.942, 7.1536], [7.1536, -0.0, -0.0], [7.1536, 1.7884, 1.7884], [8.942, -0.0, 1.7884], [8.942, 1.7884, -0.0], [7.1536, -0.0, 3.5768], [7.1536, 1.7884, 5.3652], [8.942, -0.0, 5.3652], [8.942, 1.7884, 3.5768], [7.1536, -0.0, 7.1536], [7.1536, 1.7884, 8.942], [8.942, -0.0, 8.942], [8.942, 1.7884, 7.1536], [7.1536, 3.5768, -0.0], [7.1536, 5.3652, 1.7884], [8.942, 3.5768, 1.7884], [8.942, 5.3652, -0.0], [7.1536, 3.5768, 3.5768], [7.1536, 5.3652, 5.3652], [8.942, 3.5768, 5.3652], [8.942, 5.3652, 3.5768], [7.1536, 3.5768, 7.1536], [7.1536, 5.3652, 8.942], [8.942, 3.5768, 8.942], [8.942, 5.3652, 7.1536], [7.1536, 7.1536, -0.0], [7.1536, 8.942, 1.7884], [8.942, 7.1536, 1.7884], [8.942, 8.942, -0.0], [7.1536, 7.1536, 3.5768], [7.1536, 8.942, 5.3652], [8.942, 7.1536, 5.3652], [8.942, 8.942, 3.5768], [7.1536, 7.1536, 7.1536], [7.1536, 8.942, 8.942], [8.942, 7.1536, 8.942], [8.942, 8.942, 7.1536]]}}, {"cell": "grain with one As", "site": "in place of one Cu, 12 neighbours at 2.57 Å and the next at 3.60", "energy_from_the_grain_eV": 0.0, "dft_version": "0.2.0", "k_mesh": [6, 6, 6], "energy_eV": -714406.4201330265, "stress_GPa": [[-0.7002, -0.0, -0.0], [-0.0, -0.7002, -0.0], [-0.0, -0.0, -0.7002]], "total_site_moment_bohr_magnetons": 0.0, "start_made_by": "relaxation in the learned potential PET-OMat", "start_angstrom": {"symbols": ["As", "Cu", "Cu", "Cu", "Cu", "Cu", "Cu", "Cu", "Cu", "Cu", "Cu", "Cu", "Cu", "Cu", "Cu", "Cu", "Cu", "Cu", "Cu", "Cu", "Cu", "Cu", "Cu", "Cu", "Cu", "Cu", "Cu", "Cu", "Cu", "Cu", "Cu", "Cu", "Cu", "Cu", "Cu", "Cu", "Cu", "Cu", "Cu", "Cu", "Cu", "Cu", "Cu", "Cu", "Cu", "Cu", "Cu", "Cu", "Cu", "Cu", "Cu", "Cu", "Cu", "Cu", "Cu", "Cu", "Cu", "Cu", "Cu", "Cu", "Cu", "Cu", "Cu", "Cu", "Cu", "Cu", "Cu", "Cu", "Cu", "Cu", "Cu", "Cu", "Cu", "Cu", "Cu", "Cu", "Cu", "Cu", "Cu", "Cu", "Cu", "Cu", "Cu", "Cu", "Cu", "Cu", "Cu", "Cu", "Cu", "Cu", "Cu", "Cu", "Cu", "Cu", "Cu", "Cu", "Cu", "Cu", "Cu", "Cu", "Cu", "Cu", "Cu", "Cu", "Cu", "Cu", "Cu", "Cu"], "cell": [[10.7304, 0.0, 0.0], [0.0, 10.7304, 0.0], [0.0, 0.0, 10.7304]], "positions": [[0.001142, 0.002503, 0.005775], [0.001142, 1.818921, 1.822193], [1.817559, 0.002503, 1.822193], [1.817559, 1.818921, 0.005775], [0.001142, 0.002503, 3.608979], [0.001142, 1.798712, 5.370975], [1.79735, 0.002503, 5.370975], [1.794943, 1.796304, 3.590262], [0.001142, 0.002503, 7.132971], [0.001142, 1.818921, 8.919758], [1.817559, 0.002503, 8.919758], [1.794943, 1.796304, 7.151688], [0.001142, 3.605707, 0.005775], [0.001142, 5.367703, 1.801984], [1.794943, 3.58699, 1.799576], [1.79735, 5.367703, 0.005775], [0.001142, 3.585523, 3.588795], [0.001142, 5.367703, 5.370975], [1.793056, 3.583044, 5.370975], [1.793056, 5.367703, 3.586316], [0.001142, 3.585523, 7.153156], [0.001142, 5.367703, 8.939966], [1.794943, 3.58699, 8.942374], [1.793056, 5.367703, 7.155634], [0.001142, 7.129699, 0.005775], [0.001142, 8.916486, 1.822193], [1.794943, 7.148416, 1.799576], [1.817559, 8.916486, 0.005775], [0.001142, 7.149884, 3.588795], [0.001142, 8.936694, 5.370975], [1.793056, 7.152362, 5.370975], [1.794943, 8.939102, 3.590262], [0.001142, 7.149884, 7.153156], [0.001142, 8.916486, 8.919758], [1.794943, 7.148416, 8.942374], [1.794943, 8.939102, 7.151688], [3.604346, 0.002503, 0.005775], [3.585628, 1.796304, 1.799576], [5.366342, 0.002503, 1.801984], [5.366342, 1.798712, 0.005775], [3.584161, 0.002503, 3.588795], [3.581682, 1.794417, 5.370975], [5.366342, 0.002503, 5.370975], [5.366342, 1.794417, 3.586316], [3.584161, 0.002503, 7.153156], [3.585628, 1.796304, 8.942374], [5.366342, 0.002503, 8.939966], [5.366342, 1.794417, 7.155634], [3.584161, 3.585523, 0.005775], [3.581682, 5.367703, 1.797689], [5.366342, 3.583044, 1.797689], [5.366342, 5.367703, 0.005775], [3.581579, 3.582941, 3.586213], [3.580499, 5.367703, 5.370975], [5.366342, 3.58186, 5.370975], [5.366342, 5.367703, 3.585132], [3.581579, 3.582941, 7.155738], [3.581682, 5.367703, 8.944261], [5.366342, 3.583044, 8.944261], [5.366342, 5.367703, 7.156818], [3.584161, 7.149884, 0.005775], [3.585628, 8.939102, 1.799576], [5.366342, 7.152362, 1.797689], [5.366342, 8.936694, 0.005775], [3.581579, 7.152466, 3.586213], [3.581682, 8.940989, 5.370975], [5.366342, 7.153546, 5.370975], [5.366342, 8.940989, 3.586316], [3.581579, 7.152466, 7.155738], [3.585628, 8.939102, 8.942374], [5.366342, 7.152362, 8.944261], [5.366342, 8.940989, 7.155634], [7.128338, 0.002503, 0.005775], [7.147055, 1.796304, 1.799576], [8.915124, 0.002503, 1.822193], [8.915124, 1.818921, 0.005775], [7.148522, 0.002503, 3.588795], [7.151001, 1.794417, 5.370975], [8.935333, 0.002503, 5.370975], [8.93774, 1.796304, 3.590262], [7.148522, 0.002503, 7.153156], [7.147055, 1.796304, 8.942374], [8.915124, 0.002503, 8.919758], [8.93774, 1.796304, 7.151688], [7.148522, 3.585523, 0.005775], [7.151001, 5.367703, 1.797689], [8.93774, 3.58699, 1.799576], [8.935333, 5.367703, 0.005775], [7.151104, 3.582941, 3.586213], [7.152184, 5.367703, 5.370975], [8.939627, 3.583044, 5.370975], [8.939627, 5.367703, 3.586316], [7.151104, 3.582941, 7.155738], [7.151001, 5.367703, 8.944261], [8.93774, 3.58699, 8.942374], [8.939627, 5.367703, 7.155634], [7.148522, 7.149884, 0.005775], [7.147055, 8.939102, 1.799576], [8.93774, 7.148416, 1.799576], [8.915124, 8.916486, 0.005775], [7.151104, 7.152466, 3.586213], [7.151001, 8.940989, 5.370975], [8.939627, 7.152362, 5.370975], [8.93774, 8.939102, 3.590262], [7.151104, 7.152466, 7.155738], [7.147055, 8.939102, 8.942374], [8.93774, 7.148416, 8.942374], [8.93774, 8.939102, 7.151688]]}, "relaxed_by_dft_angstrom": {"symbols": ["As", "Cu", "Cu", "Cu", "Cu", "Cu", "Cu", "Cu", "Cu", "Cu", "Cu", "Cu", "Cu", "Cu", "Cu", "Cu", "Cu", "Cu", "Cu", "Cu", "Cu", "Cu", "Cu", "Cu", "Cu", "Cu", "Cu", "Cu", "Cu", "Cu", "Cu", "Cu", "Cu", "Cu", "Cu", "Cu", "Cu", "Cu", "Cu", "Cu", "Cu", "Cu", "Cu", "Cu", "Cu", "Cu", "Cu", "Cu", "Cu", "Cu", "Cu", "Cu", "Cu", "Cu", "Cu", "Cu", "Cu", "Cu", "Cu", "Cu", "Cu", "Cu", "Cu", "Cu", "Cu", "Cu", "Cu", "Cu", "Cu", "Cu", "Cu", "Cu", "Cu", "Cu", "Cu", "Cu", "Cu", "Cu", "Cu", "Cu", "Cu", "Cu", "Cu", "Cu", "Cu", "Cu", "Cu", "Cu", "Cu", "Cu", "Cu", "Cu", "Cu", "Cu", "Cu", "Cu", "Cu", "Cu", "Cu", "Cu", "Cu", "Cu", "Cu", "Cu", "Cu", "Cu", "Cu", "Cu"], "cell": [[10.7304, 0.0, 0.0], [0.0, 10.7304, 0.0], [0.0, 0.0, 10.7304]], "positions": [[0.001142, 0.002503, 0.005775], [0.001142, 1.818921, 1.822193], [1.817559, 0.002503, 1.822193], [1.817559, 1.818921, 0.005775], [0.001142, 0.002503, 3.608979], [0.001142, 1.798712, 5.370975], [1.797351, 0.002503, 5.370975], [1.794943, 1.796304, 3.590262], [0.001142, 0.002503, 7.132971], [0.001142, 1.818921, 8.919758], [1.817559, 0.002503, 8.919758], [1.794943, 1.796304, 7.151688], [0.001142, 3.605707, 0.005775], [0.001142, 5.367703, 1.801984], [1.794943, 3.58699, 1.799576], [1.797351, 5.367703, 0.005775], [0.001142, 3.585523, 3.588795], [0.001142, 5.367703, 5.370975], [1.793056, 3.583044, 5.370975], [1.793056, 5.367703, 3.586316], [0.001142, 3.585523, 7.153156], [0.001142, 5.367703, 8.939966], [1.794943, 3.58699, 8.942374], [1.793056, 5.367703, 7.155634], [0.001142, 7.129699, 0.005775], [0.001142, 8.916486, 1.822193], [1.794943, 7.148416, 1.799576], [1.817559, 8.916486, 0.005775], [0.001142, 7.149884, 3.588795], [0.001142, 8.936694, 5.370975], [1.793056, 7.152362, 5.370975], [1.794943, 8.939102, 3.590262], [0.001142, 7.149884, 7.153156], [0.001142, 8.916486, 8.919758], [1.794943, 7.148416, 8.942374], [1.794943, 8.939102, 7.151688], [3.604346, 0.002503, 0.005775], [3.585629, 1.796304, 1.799576], [5.366342, 0.002503, 1.801984], [5.366342, 1.798712, 0.005775], [3.584161, 0.002503, 3.588795], [3.581683, 1.794417, 5.370975], [5.366342, 0.002503, 5.370975], [5.366342, 1.794417, 3.586316], [3.584161, 0.002503, 7.153156], [3.585629, 1.796304, 8.942374], [5.366342, 0.002503, 8.939966], [5.366342, 1.794417, 7.155634], [3.584161, 3.585523, 0.005775], [3.581683, 5.367703, 1.797689], [5.366342, 3.583044, 1.797689], [5.366342, 5.367703, 0.005775], [3.581579, 3.582941, 3.586213], [3.580499, 5.367703, 5.370975], [5.366342, 3.58186, 5.370975], [5.366342, 5.367703, 3.585132], [3.581579, 3.582941, 7.155738], [3.581683, 5.367703, 8.944261], [5.366342, 3.583044, 8.944261], [5.366342, 5.367703, 7.156818], [3.584161, 7.149884, 0.005775], [3.585629, 8.939102, 1.799576], [5.366342, 7.152362, 1.797689], [5.366342, 8.936694, 0.005775], [3.581579, 7.152466, 3.586213], [3.581683, 8.940989, 5.370975], [5.366342, 7.153546, 5.370975], [5.366342, 8.940989, 3.586316], [3.581579, 7.152466, 7.155738], [3.585629, 8.939102, 8.942374], [5.366342, 7.152362, 8.944261], [5.366342, 8.940989, 7.155634], [7.128338, 0.002503, 0.005775], [7.147055, 1.796304, 1.799576], [8.915124, 0.002503, 1.822193], [8.915124, 1.818921, 0.005775], [7.148522, 0.002503, 3.588795], [7.151001, 1.794417, 5.370975], [8.935333, 0.002503, 5.370975], [8.937741, 1.796304, 3.590262], [7.148522, 0.002503, 7.153156], [7.147055, 1.796304, 8.942374], [8.915124, 0.002503, 8.919758], [8.937741, 1.796304, 7.151688], [7.148522, 3.585523, 0.005775], [7.151001, 5.367703, 1.797689], [8.937741, 3.58699, 1.799576], [8.935333, 5.367703, 0.005775], [7.151104, 3.582941, 3.586213], [7.152185, 5.367703, 5.370975], [8.939628, 3.583044, 5.370975], [8.939628, 5.367703, 3.586316], [7.151104, 3.582941, 7.155738], [7.151001, 5.367703, 8.944261], [8.937741, 3.58699, 8.942374], [8.939628, 5.367703, 7.155634], [7.148522, 7.149884, 0.005775], [7.147055, 8.939102, 1.799576], [8.937741, 7.148416, 1.799576], [8.915124, 8.916486, 0.005775], [7.151104, 7.152466, 3.586213], [7.151001, 8.940989, 5.370975], [8.939628, 7.152362, 5.370975], [8.937741, 8.939102, 3.590262], [7.151104, 7.152466, 7.155738], [7.147055, 8.939102, 8.942374], [8.937741, 7.148416, 8.942374], [8.937741, 8.939102, 7.151688]]}}, {"cell": "close-packed stack, pure, with no fault", "dft_version": "0.2.0", "k_mesh": [17, 17, 6], "energy_eV": -159149.63501118048, "stress_GPa": [[0.0188, -0.0, 0.0], [-0.0, 0.0188, -0.0], [0.0, -0.0, -0.026]], "total_site_moment_bohr_magnetons": 0.0, "start_made_by": "the ideal lattice", "start_angstrom": {"symbols": ["Cu", "Cu", "Cu", "Cu", "Cu", "Cu", "Cu", "Cu", "Cu", "Cu", "Cu", "Cu", "Cu", "Cu", "Cu", "Cu", "Cu", "Cu", "Cu", "Cu", "Cu", "Cu", "Cu", "Cu"], "cell": [[5.058642, -0.0, 0.0], [2.529321, 4.380912, 0.0], [0.0, -0.0, 12.391091]], "positions": [[0.0, 0.0, 0.0], [1.26466, 2.190456, 0.0], [2.529321, -0.0, 0.0], [3.793981, 2.190456, 0.0], [1.26466, 0.730152, 2.065182], [2.529321, 2.920608, 2.065182], [3.793981, 0.730152, 2.065182], [5.058642, 2.920608, 2.065182], [2.529321, 1.460304, 4.130364], [3.793981, 3.65076, 4.130364], [5.058642, 1.460304, 4.130364], [6.323302, 3.65076, 4.130364], [3.793981, 2.190456, 6.195546], [2.529321, -0.0, 6.195546], [1.26466, 2.190456, 6.195546], [0.0, -0.0, 6.195546], [5.058642, 2.920608, 8.260728], [3.793981, 0.730152, 8.260728], [2.529321, 2.920608, 8.260728], [1.26466, 0.730152, 8.260728], [6.323302, 3.65076, 10.32591], [5.058642, 1.460304, 10.32591], [3.793981, 3.65076, 10.32591], [2.529321, 1.460304, 10.32591]]}, "relaxed_by_dft_angstrom": {"symbols": ["Cu", "Cu", "Cu", "Cu", "Cu", "Cu", "Cu", "Cu", "Cu", "Cu", "Cu", "Cu", "Cu", "Cu", "Cu", "Cu", "Cu", "Cu", "Cu", "Cu", "Cu", "Cu", "Cu", "Cu"], "cell": [[5.058642, 0.0, 0.0], [2.529321, 4.380912, 0.0], [0.0, 0.0, 12.391091]], "positions": [[-0.0, -0.0, 0.0], [1.26466, 2.190456, 0.0], [2.529321, -0.0, 0.0], [3.793981, 2.190456, 0.0], [1.26466, 0.730152, 2.065182], [2.529321, 2.920608, 2.065182], [3.793981, 0.730152, 2.065182], [5.058642, 2.920608, 2.065182], [2.529321, 1.460304, 4.130364], [3.793981, 3.65076, 4.130364], [5.058642, 1.460304, 4.130364], [6.323302, 3.65076, 4.130364], [3.793981, 2.190456, 6.195546], [2.529321, -0.0, 6.195546], [1.26466, 2.190456, 6.195546], [-0.0, -0.0, 6.195546], [5.058642, 2.920608, 8.260728], [3.793981, 0.730152, 8.260728], [2.529321, 2.920608, 8.260728], [1.26466, 0.730152, 8.260728], [6.323302, 3.65076, 10.32591], [5.058642, 1.460304, 10.32591], [3.793981, 3.65076, 10.32591], [2.529321, 1.460304, 10.32591]]}}, {"cell": "close-packed stack, pure, with a fault", "dft_version": "0.2.0", "k_mesh": [17, 17, 6], "energy_eV": -159149.56436518327, "stress_GPa": [[0.0863, -0.001, 0.0045], [-0.001, 0.0851, -0.0026], [0.0045, -0.0026, -0.3107]], "total_site_moment_bohr_magnetons": 0.0, "start_made_by": "the ideal lattice", "start_angstrom": {"symbols": ["Cu", "Cu", "Cu", "Cu", "Cu", "Cu", "Cu", "Cu", "Cu", "Cu", "Cu", "Cu", "Cu", "Cu", "Cu", "Cu", "Cu", "Cu", "Cu", "Cu", "Cu", "Cu", "Cu", "Cu"], "cell": [[5.058642, -0.0, 0.0], [2.529321, 4.380912, 0.0], [-1.26466, 0.730152, 12.391091]], "positions": [[0.0, 0.0, 0.0], [1.26466, 2.190456, 0.0], [2.529321, -0.0, 0.0], [3.793981, 2.190456, 0.0], [1.26466, 0.730152, 2.065182], [2.529321, 2.920608, 2.065182], [3.793981, 0.730152, 2.065182], [5.058642, 2.920608, 2.065182], [2.529321, 1.460304, 4.130364], [3.793981, 3.65076, 4.130364], [5.058642, 1.460304, 4.130364], [6.323302, 3.65076, 4.130364], [3.793981, 2.190456, 6.195546], [5.058642, 4.380912, 6.195546], [1.26466, 2.190456, 6.195546], [2.529321, 4.380912, 6.195546], [5.058642, 2.920608, 8.260728], [3.793981, 0.730152, 8.260728], [2.529321, 2.920608, 8.260728], [1.26466, 0.730152, 8.260728], [1.26466, 3.65076, 10.32591], [0.0, 1.460304, 10.32591], [3.793981, 3.65076, 10.32591], [2.529321, 1.460304, 10.32591]]}, "relaxed_by_dft_angstrom": {"symbols": ["Cu", "Cu", "Cu", "Cu", "Cu", "Cu", "Cu", "Cu", "Cu", "Cu", "Cu", "Cu", "Cu", "Cu", "Cu", "Cu", "Cu", "Cu", "Cu", "Cu", "Cu", "Cu", "Cu", "Cu"], "cell": [[5.058642, 0.0, 0.0], [2.529321, 4.380912, 0.0], [-1.26466, 0.730152, 12.391091]], "positions": [[2.9e-05, -1.7e-05, 0.003569], [1.264689, 2.190439, 0.003569], [2.52935, -1.7e-05, 0.003569], [3.79401, 2.190439, 0.003569], [1.264682, 0.730139, 2.069665], [2.529342, 2.920595, 2.069665], [3.794003, 0.730139, 2.069665], [5.058663, 2.920595, 2.069665], [2.52933, 1.460299, 4.131481], [3.793991, 3.650755, 4.131481], [5.058651, 1.460299, 4.131481], [6.323312, 3.650755, 4.131481], [3.793972, 2.190461, 6.194429], [5.058632, 4.380917, 6.194429], [1.264651, 2.190461, 6.194429], [2.529311, 4.380917, 6.194429], [5.05862, 2.920621, 8.256245], [3.79396, 0.730165, 8.256245], [2.529299, 2.920621, 8.256245], [1.264639, 0.730165, 8.256245], [1.264631, 3.650777, 10.322341], [-2.9e-05, 1.460321, 10.322341], [3.793952, 3.650777, 10.322341], [2.529292, 1.460321, 10.322341]]}}, {"cell": "close-packed stack, one As, with no fault", "dft_version": "0.2.0", "k_mesh": [17, 17, 6], "energy_eV": -157382.640722744, "stress_GPa": [[0.1434, 0.0, 0.0], [0.0, 0.1434, -0.0], [0.0, -0.0, -0.0141]], "total_site_moment_bohr_magnetons": 0.0, "start_made_by": "the ideal lattice", "start_angstrom": {"symbols": ["As", "Cu", "Cu", "Cu", "Cu", "Cu", "Cu", "Cu", "Cu", "Cu", "Cu", "Cu", "Cu", "Cu", "Cu", "Cu", "Cu", "Cu", "Cu", "Cu", "Cu", "Cu", "Cu", "Cu"], "cell": [[5.089755, 0.0, -0.0], [2.544877, 4.407857, -0.0], [0.0, 0.0, 12.467302]], "positions": [[0.0, 0.0, 0.0], [1.272439, 2.203928, -0.0], [2.544877, 0.0, -0.0], [3.817316, 2.203928, -0.0], [1.272439, 0.734643, 2.077884], [2.544877, 2.938571, 2.077884], [3.817316, 0.734643, 2.077884], [5.089755, 2.938571, 2.077884], [2.544877, 1.469286, 4.155767], [3.817316, 3.673214, 4.155767], [5.089755, 1.469286, 4.155767], [6.362193, 3.673214, 4.155767], [3.817316, 2.203928, 6.233651], [2.544877, 0.0, 6.233651], [1.272439, 2.203928, 6.233651], [0.0, 0.0, 6.233651], [5.089755, 2.938571, 8.311534], [3.817316, 0.734643, 8.311534], [2.544877, 2.938571, 8.311534], [1.272439, 0.734643, 8.311534], [6.362193, 3.673214, 10.389418], [5.089755, 1.469286, 10.389418], [3.817316, 3.673214, 10.389418], [2.544877, 1.469286, 10.389418]]}, "relaxed_by_dft_angstrom": {"symbols": ["As", "Cu", "Cu", "Cu", "Cu", "Cu", "Cu", "Cu", "Cu", "Cu", "Cu", "Cu", "Cu", "Cu", "Cu", "Cu", "Cu", "Cu", "Cu", "Cu", "Cu", "Cu", "Cu", "Cu"], "cell": [[5.089755, 0.0, 0.0], [2.544877, 4.407857, 0.0], [0.0, 0.0, 12.467302]], "positions": [[0.0, -0.0, -0.0], [1.272438, 2.203928, -0.0], [2.544878, -0.0, -0.0], [3.817316, 2.203928, -0.0], [1.285404, 0.742128, 2.123388], [2.544877, 2.9236, 2.123388], [3.804351, 0.742128, 2.123388], [5.089755, 2.938571, 2.129733], [2.544877, 1.469286, 4.177262], [3.815924, 3.674018, 4.176644], [5.089755, 1.467678, 4.176644], [6.363585, 3.674018, 4.176644], [3.817316, 2.203928, 6.233651], [2.544878, -0.0, 6.233651], [1.272438, 2.203928, 6.233651], [0.0, -0.0, 6.233651], [5.089755, 2.938571, 8.29004], [3.818708, 0.733839, 8.290658], [2.544877, 2.940178, 8.290658], [1.271047, 0.733839, 8.290658], [6.349228, 3.665728, 10.343914], [5.089755, 1.484257, 10.343914], [3.830281, 3.665728, 10.343914], [2.544877, 1.469286, 10.337569]]}}, {"cell": "close-packed stack, one As in layer 1 from a fault", "dft_version": "0.2.0", "k_mesh": [17, 17, 6], "energy_eV": -157382.65709406917, "stress_GPa": [[0.2243, -0.0035, -0.0266], [-0.0035, 0.2203, 0.0154], [-0.0266, 0.0154, 0.0114]], "total_site_moment_bohr_magnetons": 0.0, "start_made_by": "the ideal lattice", "start_angstrom": {"symbols": ["As", "Cu", "Cu", "Cu", "Cu", "Cu", "Cu", "Cu", "Cu", "Cu", "Cu", "Cu", "Cu", "Cu", "Cu", "Cu", "Cu", "Cu", "Cu", "Cu", "Cu", "Cu", "Cu", "Cu"], "cell": [[5.089755, 0.0, -0.0], [2.544877, 4.407857, -0.0], [-1.272439, 0.734643, 12.467302]], "positions": [[0.0, 0.0, 0.0], [1.272439, 2.203928, -0.0], [2.544877, 0.0, -0.0], [3.817316, 2.203928, -0.0], [1.272439, 0.734643, 2.077884], [2.544877, 2.938571, 2.077884], [3.817316, 0.734643, 2.077884], [5.089755, 2.938571, 2.077884], [2.544877, 1.469286, 4.155767], [3.817316, 3.673214, 4.155767], [5.089755, 1.469286, 4.155767], [6.362193, 3.673214, 4.155767], [3.817316, 2.203928, 6.233651], [5.089755, 4.407857, 6.233651], [1.272439, 2.203928, 6.233651], [2.544877, 4.407857, 6.233651], [5.089755, 2.938571, 8.311534], [3.817316, 0.734643, 8.311534], [2.544877, 2.938571, 8.311534], [1.272439, 0.734643, 8.311534], [1.272439, 3.673214, 10.389418], [-0.0, 1.469286, 10.389418], [3.817316, 3.673214, 10.389418], [2.544877, 1.469286, 10.389418]]}, "relaxed_by_dft_angstrom": {"symbols": ["As", "Cu", "Cu", "Cu", "Cu", "Cu", "Cu", "Cu", "Cu", "Cu", "Cu", "Cu", "Cu", "Cu", "Cu", "Cu", "Cu", "Cu", "Cu", "Cu", "Cu", "Cu", "Cu", "Cu"], "cell": [[5.089755, 0.0, 0.0], [2.544877, 4.407857, 0.0], [-1.272439, 0.734643, 12.467302]], "positions": [[8.9e-05, -5.1e-05, -0.003246], [1.270388, 2.205113, 0.001927], [2.544675, -0.00187, 0.002069], [3.818834, 2.205039, 0.002069], [1.284262, 0.742088, 2.128752], [2.544341, 2.92461, 2.128752], [3.805016, 0.741744, 2.129464], [5.089583, 2.93867, 2.120707], [2.544824, 1.469317, 4.17571], [3.816827, 3.673497, 4.176525], [5.089898, 1.468542, 4.178787], [6.362909, 3.673462, 4.178787], [3.816827, 2.204024, 6.232359], [5.089427, 4.408233, 6.232359], [1.272814, 2.203712, 6.232504], [2.545407, 4.407551, 6.238377], [5.08807, 2.939544, 8.287929], [3.817194, 0.734713, 8.288591], [2.546462, 2.9387, 8.289304], [1.273119, 0.733206, 8.289304], [1.272786, 3.659256, 10.337809], [0.012262, 1.475964, 10.337809], [3.81714, 3.673316, 10.347358], [2.533412, 1.475905, 10.33901]]}}, {"cell": "close-packed stack, one As in layer 2 from a fault", "dft_version": "0.2.0", "k_mesh": [17, 17, 6], "energy_eV": -157382.61017793618, "stress_GPa": [[0.2406, 0.0157, -0.0153], [0.0157, 0.2587, 0.0088], [-0.0153, 0.0088, -0.1508]], "total_site_moment_bohr_magnetons": 0.0, "start_made_by": "the ideal lattice", "start_angstrom": {"symbols": ["Cu", "Cu", "Cu", "Cu", "As", "Cu", "Cu", "Cu", "Cu", "Cu", "Cu", "Cu", "Cu", "Cu", "Cu", "Cu", "Cu", "Cu", "Cu", "Cu", "Cu", "Cu", "Cu", "Cu"], "cell": [[5.089755, 0.0, -0.0], [2.544877, 4.407857, -0.0], [-1.272439, 0.734643, 12.467302]], "positions": [[0.0, 0.0, 0.0], [1.272439, 2.203928, -0.0], [2.544877, 0.0, -0.0], [3.817316, 2.203928, -0.0], [1.272439, 0.734643, 2.077884], [2.544877, 2.938571, 2.077884], [3.817316, 0.734643, 2.077884], [5.089755, 2.938571, 2.077884], [2.544877, 1.469286, 4.155767], [3.817316, 3.673214, 4.155767], [5.089755, 1.469286, 4.155767], [6.362193, 3.673214, 4.155767], [3.817316, 2.203928, 6.233651], [5.089755, 4.407857, 6.233651], [1.272439, 2.203928, 6.233651], [2.544877, 4.407857, 6.233651], [5.089755, 2.938571, 8.311534], [3.817316, 0.734643, 8.311534], [2.544877, 2.938571, 8.311534], [1.272439, 0.734643, 8.311534], [1.272439, 3.673214, 10.389418], [-0.0, 1.469286, 10.389418], [3.817316, 3.673214, 10.389418], [2.544877, 1.469286, 10.389418]]}, "relaxed_by_dft_angstrom": {"symbols": ["Cu", "Cu", "Cu", "Cu", "As", "Cu", "Cu", "Cu", "Cu", "Cu", "Cu", "Cu", "Cu", "Cu", "Cu", "Cu", "Cu", "Cu", "Cu", "Cu", "Cu", "Cu", "Cu", "Cu"], "cell": [[5.089755, 0.0, 0.0], [2.544877, 4.407857, 0.0], [-1.272439, 0.734643, 12.467302]], "positions": [[-0.013564, -0.006697, -0.041285], [1.271456, 2.219024, -0.041285], [2.556753, -0.006856, -0.041759], [3.816859, 2.204192, -0.049954], [1.272253, 0.73475, 2.075653], [2.5449, 2.938558, 2.080646], [3.817112, 0.73467, 2.081118], [5.089629, 2.938734, 2.081118], [2.559058, 1.476129, 4.20088], [3.81848, 3.657512, 4.20088], [5.077793, 1.476192, 4.200984], [6.363237, 3.672612, 4.207805], [3.817595, 2.203768, 6.25467], [5.08822, 4.408743, 6.252311], [1.272806, 2.201344, 6.25358], [2.547298, 4.408831, 6.25358], [5.089937, 2.938607, 8.307246], [3.817377, 0.734467, 8.307246], [2.544491, 2.938794, 8.30684], [1.272026, 0.734881, 8.31333], [1.272186, 3.67336, 10.365922], [-0.001036, 1.469884, 10.372854], [3.816589, 3.672523, 10.365318], [2.545113, 1.470261, 10.365318]]}}, {"cell": "close-packed stack, one As in layer 3 from a fault", "dft_version": "0.2.0", "k_mesh": [17, 17, 6], "energy_eV": -157382.5650786891, "stress_GPa": [[0.2016, 0.0, -0.0184], [0.0, 0.2017, 0.0106], [-0.0184, 0.0106, -0.2709]], "total_site_moment_bohr_magnetons": 0.0, "start_made_by": "the ideal lattice", "start_angstrom": {"symbols": ["Cu", "Cu", "Cu", "Cu", "Cu", "Cu", "Cu", "Cu", "As", "Cu", "Cu", "Cu", "Cu", "Cu", "Cu", "Cu", "Cu", "Cu", "Cu", "Cu", "Cu", "Cu", "Cu", "Cu"], "cell": [[5.089755, 0.0, -0.0], [2.544877, 4.407857, -0.0], [-1.272439, 0.734643, 12.467302]], "positions": [[0.0, 0.0, 0.0], [1.272439, 2.203928, -0.0], [2.544877, 0.0, -0.0], [3.817316, 2.203928, -0.0], [1.272439, 0.734643, 2.077884], [2.544877, 2.938571, 2.077884], [3.817316, 0.734643, 2.077884], [5.089755, 2.938571, 2.077884], [2.544877, 1.469286, 4.155767], [3.817316, 3.673214, 4.155767], [5.089755, 1.469286, 4.155767], [6.362193, 3.673214, 4.155767], [3.817316, 2.203928, 6.233651], [5.089755, 4.407857, 6.233651], [1.272439, 2.203928, 6.233651], [2.544877, 4.407857, 6.233651], [5.089755, 2.938571, 8.311534], [3.817316, 0.734643, 8.311534], [2.544877, 2.938571, 8.311534], [1.272439, 0.734643, 8.311534], [1.272439, 3.673214, 10.389418], [-0.0, 1.469286, 10.389418], [3.817316, 3.673214, 10.389418], [2.544877, 1.469286, 10.389418]]}, "relaxed_by_dft_angstrom": {"symbols": ["Cu", "Cu", "Cu", "Cu", "Cu", "Cu", "Cu", "Cu", "As", "Cu", "Cu", "Cu", "Cu", "Cu", "Cu", "Cu", "Cu", "Cu", "Cu", "Cu", "Cu", "Cu", "Cu", "Cu"], "cell": [[5.089755, 0.0, 0.0], [2.544877, 4.407857, 0.0], [-1.272439, 0.734643, 12.467302]], "positions": [[0.000522, -0.000302, -0.020075], [1.274245, 2.202885, -0.017133], [2.544073, 0.002159, -0.016095], [3.815044, 2.203546, -0.016095], [1.258507, 0.727526, 2.037067], [2.544075, 2.954195, 2.037067], [3.8301, 0.727262, 2.03701], [5.089496, 2.938721, 2.031397], [2.5451, 1.469157, 4.155684], [3.817549, 3.673079, 4.156599], [5.090142, 1.469194, 4.15697], [6.362466, 3.672925, 4.15697], [3.8309, 2.211248, 6.276874], [5.090208, 4.392433, 6.276874], [1.259876, 2.211182, 6.278699], [2.545435, 4.407535, 6.283755], [5.089059, 2.938973, 8.329789], [3.815486, 0.7357, 8.32505], [2.545701, 2.936517, 8.328764], [1.27463, 0.734956, 8.328764], [1.272546, 3.674624, 10.38278], [-0.001167, 1.468487, 10.38278], [3.816904, 3.673452, 10.390174], [2.545667, 1.46883, 10.389349]]}}], "run_times": ["r²SCAN equation of state in the DFT code (1 atoms): 16 s on 16 vCPUs (Intel Xeon).", "vibrations with the learned potential PET-OMat (108 atoms): 66 s on 16 vCPUs (Intel Xeon).", "search for sites, and vibrations, with the learned potential PET-OMat (108 atoms): 82 s on 16 vCPUs (Intel Xeon).", "r²SCAN relaxation, 4 runs (24 to 108 atoms): 39 to 230 s each on 16 vCPUs (AMD EPYC, Intel Xeon).", "r²SCAN relaxation, 4 runs (24 atoms): 69 to 253 s each on 60 vCPUs (AMD EPYC).", "search for states of lower symmetry with the learned potential PET-OMat (24 atoms): 15 s on 16 vCPUs (Intel Xeon)."]}